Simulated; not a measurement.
{"material": "amorphous SiO₂/largely crystalline HfO₂ with an oxide layer of 50% Li and 50% Lu", "family": "dipole layers between amorphous silica and largely crystalline hafnia", "design": {"dopant": "Li", "codopant": "Lu", "share": 50}, "added_cations_1e14_per_cm2": {"Li": 3.63, "Lu": 3.63}, "method": "Learned potentials made this structure. NEP89 quenched the two films, and PET-MAD relaxed them, and then, with every mass set to 25 u, melted the middle of the stack at 5000 K, held it at 3200 K for 4.5 ps, cooled it to 1400 K in 9 ps and then to 100 K, and relaxed it. r²SCAN at 500 eV (PAW, Γ point, dipole correction) then relaxed it for up to 12 steps, towards 0.12 eV/Å. Atoms tagged 0 stayed where the potentials put them, and those tagged 2 moved as one body. The undoped stacks' and crystalline oxides' values were calculated beforehand in the DFT code, with the same PAW files. A threshold shift is the vacuum step of a blank, which is the same stack with a layer of HfO₂, less this stack's.", "check_against_measurements": "This method missed its check: for six elements, differences between mean shifts were 0.32 V off, where 0.25 was allowed and predicting no change gives 0.44. That supports a large change's direction, and not its size. The other quantities are unchecked. No measured shift was compared for Li. No measured shift was compared for Lu.", "limits": "There is no silicon channel, gate metal or fixed charge, and the layer was put at the interface by hand. The potentials have no explicit long-range electrostatics. PET-MAD's energies favour large dipoles more than r²SCAN's do, so it probably exaggerates differences between layers. The slab's free faces can set its gap. The melt's height is fixed by an assumed volume for each oxide, which the added thickness mostly repeats.", "note": "This is one small glass. Its step scatters from glass to glass by 0.6 to 1.2 V, depending on the layer, so only the mean of many is a prediction. A state's shares are as the DFT code divides it among the atoms, and another division would give other shares.", "zero_of_the_shifts": "The blank only adds HfO₂ to HfO₂, which should shift nothing, yet its vacuum step lies 0.26 ± 0.05 V from that of the stack with no layer, for an unknown cause. So the zero of these shifts is unsure by about that much, and those from the blank were mostly more negative than the measured ones.", "threshold_shift_of_all_cells_V": {"mean": -0.632, "standard_error": 0.084, "cells": 128, "mean_from_the_stack_with_no_layer": -0.367}, "r2SCAN": {"vacuum_step_hafnia_less_silica_eV": -0.924, "slab_gap_eV": 4.017, "highest_filled_state_shares": {"Si": 0.04, "O": 0.91, "Hf": 0.0, "Lu": 0.03, "Li": 0.01}, "lowest_empty_state_shares": {"Si": 0.0, "O": 0.39, "Hf": 0.61, "Lu": 0.0, "Li": 0.0}, "threshold_shift_V": -0.317, "largest_force_left_eV_per_angstrom": 0.103, "dopants": {"Li": {"effective_coordination_number": 2.75, "oxygen_bond_angstrom": 1.927, "share_of_its_oxygens_on_Si": 0.67, "share_of_its_oxygens_on_Hf": 0.5}, "Lu": {"effective_coordination_number": 4.63, "oxygen_bond_angstrom": 2.139, "share_of_its_oxygens_on_Si": 0.47, "share_of_its_oxygens_on_Hf": 0.59}}, "Si_O_Si_bridges": 41, "oxygens_on_one_Si": 14, "O_O_bonds": 0}, "structure_from_the_learned_potentials": {"cell_angstrom": [10.5, 10.5, 28.0], "elements": "Si Si O O O O Si Si O Si Si Si O O Si O O O O O Si Si Si O Si Si O O Si Si O Si O O O O O Si Si O O O O O O O O O O O Si O Si O O O Si O O O Si O O O O O O O O Si Si O O O O O Hf Hf Hf O O O Hf O O O O O Hf O Hf O Hf O O O O Hf O O Hf O Hf Hf Hf O O Hf Hf O Hf O O O O O Hf O O O O O Hf Hf Hf O Hf O Hf O O O O O O Hf O O O O O Hf O Hf Lu O O O Li Lu O O Li Li O Lu O Li Lu O", "tags": "1110111010001000001010101001111100010000111001100100101001011110011001011121111112121222212121211222122211121122221211122121211222111122222211211111111111111111", "positions_angstrom": [[0.484, 0.903, 13.354], [7.938, 1.158, 8.965], [1.769, 5.636, 9.318], [2.651, 1.291, 7.069], [3.263, 7.188, 13.216], [1.398, 7.526, 11.528], [2.997, 7.118, 11.593], [8.625, 1.405, 5.959], [6.293, 5.289, 14.357], [2.862, 2.906, 6.999], [1.826, 6.92, 8.352], [10.411, 3.842, 5.91], [3.693, 3.806, 13.747], [6.499, 3.457, 7.233], [7.624, 4.631, 7.277], [4.256, 3.054, 6.078], [7.015, 5.874, 6.453], [8.949, 10.359, 5.537], [6.961, 9.254, 12.243], [7.37, 8.236, 5.411], [0.435, 8.349, 12.557], [3.783, 0.12, 7.106], [2.801, 4.504, 9.859], [3.461, 9.398, 6.075], [7.879, 8.125, 11.667], [7.291, 8.768, 8.617], [8.755, 1.414, 7.603], [8.92, 4.641, 13.736], [9.101, 1.939, 11.323], [7.486, 3.917, 10.116], [8.958, 3.46, 10.794], [2.234, 7.42, 14.528], [2.096, 7.242, 5.206], [6.136, 8.044, 7.727], [7.091, 1.838, 5.473], [2.188, 6.121, 15.469], [9.135, 4.276, 6.822], [0.604, 6.722, 5.693], [6.324, 7.329, 6.264], [3.176, 3.6, 8.458], [9.839, 1.087, 14.416], [0.89, 9.89, 12.915], [7.088, 2.394, 9.509], [7.843, 4.937, 8.841], [9.776, 2.42, 5.328], [7.619, 8.017, 10.034], [1.593, 8.394, 8.998], [1.421, 3.504, 6.493], [3.222, 7.095, 7.529], [9.124, 0.85, 10.078], [3.409, 7.758, 6.051], [8.639, 8.682, 7.658], [7.788, 5.832, 13.891], [4.869, 7.239, 5.542], [3.655, 8.314, 10.682], [10.0, 7.893, 5.428], [8.78, 8.806, 6.01], [1.989, 10.476, 10.402], [7.026, 10.352, 8.865], [6.415, 4.393, 11.145], [2.374, 3.1, 14.426], [7.716, 6.761, 12.575], [0.961, 3.863, 14.518], [5.224, 0.85, 6.882], [3.758, 9.966, 8.568], [1.948, 1.651, 13.645], [2.565, 3.352, 10.902], [0.204, 5.249, 5.073], [0.657, 6.54, 7.311], [2.802, 9.302, 9.686], [5.748, 2.313, 6.361], [7.948, 1.59, 12.404], [3.723, 5.874, 19.119], [1.124, 4.244, 17.193], [7.892, 2.513, 22.922], [6.411, 2.449, 14.926], [5.018, 4.344, 18.697], [2.108, 2.124, 17.562], [4.928, 7.616, 18.823], [0.669, 7.558, 13.963], [9.047, 3.396, 16.156], [2.642, 6.018, 22.915], [10.156, 7.68, 18.705], [10.333, 2.516, 22.865], [8.5, 6.427, 15.268], [7.894, 6.012, 22.917], [2.635, 9.517, 22.919], [10.287, 7.768, 20.908], [9.038, 7.765, 22.494], [0.801, 7.572, 17.076], [6.451, 9.513, 21.394], [3.763, 2.725, 18.613], [9.039, 0.762, 22.497], [9.418, 5.658, 17.681], [7.564, 4.259, 21.105], [3.156, 0.291, 18.054], [5.852, 9.53, 19.094], [3.785, 0.764, 22.495], [5.037, 0.763, 20.91], [7.566, 0.76, 21.108], [1.886, 9.371, 17.222], [5.038, 7.762, 20.908], [3.785, 7.766, 22.492], [3.788, 4.265, 22.496], [7.54, 2.404, 17.478], [0.871, 9.25, 19.047], [8.776, 2.967, 18.837], [1.202, 6.018, 21.388], [6.982, 9.687, 17.041], [0.946, 6.016, 19.248], [6.452, 6.012, 21.393], [7.565, 7.764, 21.106], [5.037, 4.263, 20.912], [10.289, 0.764, 20.909], [8.382, 0.619, 16.996], [10.334, 6.017, 22.862], [10.152, 4.953, 15.631], [5.936, 0.97, 17.282], [6.216, 2.565, 19.255], [2.315, 7.768, 21.1], [2.316, 0.767, 21.103], [1.094, 0.648, 16.68], [6.45, 2.51, 21.395], [5.097, 3.947, 15.295], [1.199, 9.517, 21.389], [1.072, 2.595, 19.223], [4.835, 0.959, 18.881], [10.329, 9.517, 22.864], [1.202, 2.516, 21.391], [2.64, 2.517, 22.92], [3.098, 2.659, 15.826], [8.397, 8.239, 17.885], [6.315, 6.044, 19.163], [4.096, 4.927, 16.861], [5.076, 9.513, 22.862], [9.038, 4.261, 22.492], [5.082, 2.513, 22.868], [5.084, 6.017, 22.868], [7.887, 9.513, 22.927], [2.316, 4.266, 21.105], [3.251, 7.952, 17.838], [10.299, 4.146, 18.843], [10.288, 4.262, 20.906], [2.372, 6.026, 17.536], [6.281, 0.334, 13.327], [3.541, 5.682, 10.968], [9.506, 8.466, 11.835], [4.604, 0.868, 12.378], [0.142, 10.087, 9.951], [8.372, 2.676, 14.201], [2.727, 8.745, 15.325], [6.325, 9.702, 15.204], [9.926, 0.849, 16.188], [4.874, 4.618, 12.039], [6.44, 4.176, 17.102], [2.881, 1.454, 11.626], [5.871, 7.784, 17.034], [4.799, 8.578, 15.437], [7.438, 6.304, 17.176], [0.079, 1.702, 11.979]]}, "structure_after_r2SCAN": {"cell_angstrom": [10.5, 10.5, 28.0], "elements": "Si Si O O O O Si Si O Si Si Si O O Si O O O O O Si Si Si O Si Si O O Si Si O Si O O O O O Si Si O O O O O O O O O O O Si O Si O O O Si O O O Si O O O O O O O O Si Si O O O O O Hf Hf Hf O O O Hf O O O O O Hf O Hf O Hf O O O O Hf O O Hf O Hf Hf Hf O O Hf Hf O Hf O O O O O Hf O O O O O Hf Hf Hf O Hf O Hf O O O O O O Hf O O O O O Hf O Hf Lu O O O Li Lu O O Li Li O Lu O Li Lu O", "tags": "1110111010001000001010101001111100010000111001100100101001011110011001011121111112121222212121211222122211121122221211122121211222111122222211211111111111111111", "positions_angstrom": [[0.694, 0.979, 13.268], [7.962, 1.146, 8.978], [1.773, 5.638, 9.322], [2.651, 1.291, 7.069], [3.372, 7.149, 13.162], [1.515, 7.542, 11.483], [3.101, 7.106, 11.545], [8.625, 1.405, 5.959], [6.591, 5.37, 14.34], [2.862, 2.906, 6.999], [1.826, 6.92, 8.352], [10.411, 3.842, 5.91], [3.931, 3.899, 13.638], [6.499, 3.457, 7.233], [7.624, 4.631, 7.277], [4.256, 3.054, 6.078], [7.015, 5.874, 6.453], [8.949, 10.359, 5.537], [7.195, 9.402, 12.227], [7.37, 8.236, 5.411], [0.574, 8.416, 12.49], [3.783, 0.12, 7.106], [2.827, 4.521, 9.847], [3.461, 9.398, 6.075], [8.038, 8.233, 11.623], [7.291, 8.768, 8.617], [8.755, 1.414, 7.603], [9.196, 4.757, 13.61], [9.259, 1.957, 11.26], [7.578, 3.909, 10.122], [9.095, 3.457, 10.682], [2.341, 7.442, 14.457], [2.096, 7.242, 5.206], [6.136, 8.044, 7.727], [7.091, 1.838, 5.473], [2.176, 6.131, 15.392], [9.135, 4.276, 6.822], [0.604, 6.722, 5.693], [6.324, 7.329, 6.264], [3.176, 3.6, 8.458], [10.08, 1.222, 14.35], [1.05, 9.936, 12.9], [7.128, 2.396, 9.521], [7.843, 4.937, 8.841], [9.776, 2.42, 5.328], [7.658, 8.04, 10.028], [1.599, 8.395, 8.987], [1.421, 3.504, 6.493], [3.222, 7.095, 7.529], [9.181, 0.834, 10.051], [3.409, 7.758, 6.051], [8.639, 8.682, 7.658], [8.063, 5.928, 13.827], [4.869, 7.239, 5.542], [3.745, 8.302, 10.624], [10.0, 7.893, 5.428], [8.78, 8.806, 6.01], [2.029, 10.436, 10.418], [7.026, 10.352, 8.865], [6.574, 4.388, 11.213], [2.621, 3.153, 14.296], [7.917, 6.882, 12.54], [1.192, 3.887, 14.389], [5.224, 0.85, 6.882], [3.758, 9.966, 8.568], [2.181, 1.705, 13.515], [2.618, 3.385, 10.912], [0.204, 5.249, 5.073], [0.657, 6.54, 7.311], [2.824, 9.272, 9.678], [5.748, 2.313, 6.361], [8.145, 1.673, 12.388], [3.977, 5.96, 19.03], [1.366, 4.311, 17.098], [8.156, 2.602, 22.817], [6.622, 2.516, 14.8], [5.263, 4.43, 18.595], [2.355, 2.204, 17.454], [5.194, 7.692, 18.717], [0.78, 7.615, 13.894], [9.291, 3.552, 16.088], [2.906, 6.106, 22.811], [10.385, 7.76, 18.617], [10.597, 2.604, 22.76], [8.798, 6.522, 15.186], [8.158, 6.1, 22.812], [2.899, 9.605, 22.815], [10.551, 7.857, 20.803], [9.302, 7.854, 22.39], [1.038, 7.68, 17.011], [6.715, 9.601, 21.29], [4.024, 2.819, 18.474], [9.303, 0.851, 22.392], [9.676, 5.782, 17.654], [7.828, 4.348, 21.0], [3.407, 0.383, 17.963], [6.107, 9.613, 18.976], [4.049, 0.853, 22.39], [5.301, 0.852, 20.805], [7.83, 0.849, 21.004], [2.134, 9.458, 17.159], [5.302, 7.851, 20.803], [4.049, 7.854, 22.387], [4.052, 4.354, 22.392], [7.819, 2.494, 17.406], [1.125, 9.337, 18.964], [9.04, 3.033, 18.781], [1.466, 6.106, 21.284], [7.223, 9.774, 16.961], [1.231, 6.101, 19.15], [6.716, 6.1, 21.289], [7.829, 7.853, 21.002], [5.301, 4.352, 20.807], [10.553, 0.853, 20.804], [8.631, 0.706, 16.904], [10.598, 6.106, 22.757], [10.5, 5.074, 15.519], [6.197, 1.073, 17.192], [6.475, 2.66, 19.16], [2.579, 7.857, 20.996], [2.581, 0.856, 20.999], [1.35, 0.722, 16.569], [6.715, 2.599, 21.29], [5.342, 4.029, 15.206], [1.463, 9.606, 21.285], [1.343, 2.687, 19.122], [5.091, 1.058, 18.776], [10.593, 9.606, 22.76], [1.466, 2.605, 21.287], [2.904, 2.605, 22.816], [3.341, 2.728, 15.703], [8.643, 8.329, 17.784], [6.578, 6.119, 19.06], [4.321, 5.051, 16.744], [5.34, 9.601, 22.758], [9.303, 4.35, 22.388], [5.346, 2.601, 22.764], [5.348, 6.105, 22.763], [8.151, 9.602, 22.823], [2.58, 4.355, 21.0], [3.515, 8.033, 17.734], [10.55, 4.223, 18.745], [10.552, 4.351, 20.802], [2.609, 6.127, 17.481], [6.464, 0.487, 13.322], [3.64, 5.688, 10.877], [9.68, 8.577, 11.693], [4.798, 0.933, 12.289], [0.166, 10.014, 9.999], [8.616, 2.816, 14.147], [2.914, 8.73, 15.245], [6.517, 9.775, 15.148], [10.17, 0.828, 16.086], [4.96, 4.592, 11.989], [6.663, 4.231, 17.0], [3.07, 1.448, 11.492], [6.125, 7.833, 16.931], [5.042, 8.569, 15.385], [7.701, 6.364, 17.062], [0.249, 1.72, 11.876]]}, "run_times": ["melt and quench of 2 cells with the learned potential PET-MAD, 64 runs (160 atoms): 1,886 to 5,383 s each on 4 vCPUs (AMD EPYC, Intel Xeon).", "r²SCAN relaxation, 128 runs (160 atoms): 102 to 1,441 s each on 16 vCPUs (AMD EPYC, Intel Xeon).", "HSE06 single point, 4 runs (160 atoms): 375 to 519 s each on 16 vCPUs (AMD EPYC)."]}